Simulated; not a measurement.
{"formula": "Sr2ScMoO6", "space_group": "C2/m", "property": "lattice thermal conductivity", "of": {"temperature_K": 300}, "method": {"name": "harmonic phonons by finite displacements in r²SCAN+U", "program": "Our DFT code for the forces and phonopy 4.13 for the interpolation, with our own scripts for the force constants and sums", "known_error": "In our tests of r²SCAN, 11 of 136 crystals with a measured structure had an imaginary mode, and in 7 crystals whose lowest mode was at 20i to 73i cm⁻¹, VASP's lay within 9 cm⁻¹ of it."}, "notes": ["Its magnetic state has less symmetry than its space group, as has any distortion that comes with it, which can split modes, and where it makes two kinds of one named point, the softer is listed.", "Wavevectors q are in the reciprocal axes of the conventional cell.", "The remaining notes are on the crystal's structure and ground state.", "The gap in r²SCAN+U may be too narrow, but a U on Mo or W can also open a gap in a crystal that is really a metal.", "r²SCAN+U can choose the wrong magnetic order, or give one to a crystal that really has none.", "A U can give moments to a compound with one d electron that really has none, as it does the metal SrVO₃, and VO₂, whose ions really pair."], "caution": "Some of these results are doubtful; see the notes after them.", "values": {"conductivity_W_per_m_K": null}, "structure": {"cell": {"a": 9.751, "b": 5.711, "c": 5.735, "beta": 126.01}, "sites": [["Sr", "4i", 0.2494, 0, 0.7417], ["Sc", "2a", 0, 0, 0], ["Mo", "2d", 0, 0.5, 0.5], ["O", "4i", 0.263, 0, 0.2002], ["O", "8j", 0.0342, 0.2542, 0.289]], "relaxed_in": "r²SCAN+U (U = 2.7 eV on Mo)", "starting_structure": "a calculated one from the Alexandria database"}, "ground_state": {"method": "r²SCAN+U", "program": "our DFT code", "energy_above_hull_meV_per_atom": 0, "magnetic_order": "antiferromagnetic"}, "notes_on_the_results": {"notes": ["No conductivity was calculated, since the Boltzmann equation needs every phonon to be real.", "There are imaginary modes at 1 of the 8 wavevectors that were calculated. The lowest calculated mode is 22i cm⁻¹ at the zone-boundary point q = (1, 0, 0). It has 51% of its kinetic energy on Sr and 49% on O. O moves furthest. So the crystal would probably distort at 0 K, unless zero-point motion prevents it. Heat can make such a structure stable, which harmonic phonons can't show.", "The remaining notes are on the crystal's structure and ground state.", "In its magnetic order, a distortion strains the crystal by up to 0.3% and shifts atoms by up to 0.06 Å, which is averaged out in the structure that is given."]}, "run_times": {"this_property": ["Our DFT code, r²SCAN+U single point, 151 runs (spin-polarised): from 32 s (20 atoms, 240 k-points) to 4.8 min (40 atoms, 120 k-points) on 16 vCPUs (AMD EPYC), summing to 4.9 h.", "Our DFT code, PBEsol+U single point, 4 runs (20 atoms, spin-polarised): from 11 s (24 k-points, light settings) to 17 s (36 k-points) on 4 vCPUs (AMD EPYC), summing to 53 s.", "Our DFT code, PBEsol+U single point, 2 runs (20 atoms, spin-polarised): 26 s (192 k-points) and 27 s (150 k-points) on 16 vCPUs (AMD EPYC).", "Our DFT code, PBEsol+U search for the lowest filling of the orbitals, 2 runs (20 atoms, 12 k-points, spin-polarised, light settings): 6 to 43 s each on 4 vCPUs (AMD EPYC).", "Our DFT code, PBEsol+U relaxation (20 atoms, 72 k-points, spin-polarised, 9 steps): 20 s on 16 vCPUs (AMD EPYC).", "Our DFT code, PBEsol+U single point with band energies, 2 runs (20 atoms, 150 k-points, spin-polarised): 27 s (bands at 67 k-points) and 39 s (bands at 275 k-points) on 16 vCPUs (AMD EPYC).", "Our DFT code, PBEsol+U DFPT permittivity and Born charges with their ground state (20 atoms, 96 k-points, further k-points of its own for the field's response, spin-polarised): 2.5 min on 16 vCPUs (AMD EPYC).", "phonopy, phonon spectrum and thermal properties from given force constants (10 atoms): 5 s on 4 vCPUs (AMD EPYC).", "phonopy, phonon density of states from given force constants (10 atoms): 4 s on 4 vCPUs (AMD EPYC).", "Together these used 80 vCPU-hours."]}}